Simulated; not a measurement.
{"formula": "La2YbS4", "space_group": "I-42d", "property": "orbital make-up of the electronic states", "method": {"name": "r²SCAN, with Löwdin's projections of the states", "program": "our DFT code", "known_error": "In our tests on 61 crystals, our DFT code and VASP agreed within 0.05 eV on a centre and 1 point on a share nine times in ten, but another choice of orbitals often changes a share by 10 to 60% of itself, and typically moves a centre by 0.1 eV, or by 0.3 for an early metal's d and 0.7 for a metal's p."}, "notes": ["Our DFT code projects the states on free atoms' orbitals, made orthogonal by Löwdin's method, and our own script averages over energy, so counts and shares are approximate.", "A shell's centre is the mean energy of the middle 80% of its filled states, over all its element's atoms, and its marks are the means around their 10% and 90% points. Its count includes its share of the bonds, so a formally empty shell has one too.", "The shares of the highest filled and the lowest empty state are means over any states that are degenerate with them. Those within 0.3 eV can differ, since a flatter band nearby can outweigh that state.", "The rest of the states lies in shells that aren't named, such as most elements' outer s, or in no orbital, as between the atoms. Most metals' empty p shells aren't projected on, so their neighbours' counts and shares take in part of that weight.", "The d shells of La and Yb are wide enough to take in part of the neighbours' states, so their weight in the filled states can be too high.", "The f shell of La is empty in the free atom, so its count is mixed in from other states, and its weight in the filled states depends much on the projection.", "r²SCAN puts the empty f levels of La too low, so their share of the lowest empty states can be too high.", "These states are calculated without spin–orbit coupling, which would split Yb 4f, and could mix or swap the make-up of the band edges.", "The remaining notes are on the crystal's structure and ground state.", "r²SCAN binds trivalent Yb too weakly, by about 0.6 eV for each Yb atom beyond its usual error, and divalent YbCl₂ by 0.4, in our tests against measurement.", "r²SCAN puts ytterbium's filled 4f states too high, so the real gap may be much wider than r²SCAN's.", "The ground state's two gaps alone don't show whether spin–orbit coupling has inverted the bands.", "With spin–orbit coupling a gap in r²SCAN is usually too narrow, unless the bands are inverted, so it needn't be nearer the real one than the gap without."], "structure": {"cell": {"a": 8.638, "c": 8.705}, "sites": [["La", "8d", 0.3709, 0.25, 0.125], ["Yb", "4a", 0, 0, 0], ["S", "16e", 0.0717, 0.1819, 0.3009]], "relaxed_in": "r²SCAN", "starting_structure": "a calculated one from the Alexandria database"}, "values": {"filled_shells": {"La 5d": {"electrons_per_atom": 1.8, "centre_eV": null, "lower_mark_eV": null, "upper_mark_eV": -2.7}, "La 4f": {"electrons_per_atom": 0.2, "centre_eV": -3.27, "lower_mark_eV": -4.8, "upper_mark_eV": -1.3}, "Yb 5d": {"electrons_per_atom": 1.4, "centre_eV": null, "lower_mark_eV": null, "upper_mark_eV": -2.9}, "Yb 4f": {"electrons_per_atom": 13.8, "centre_eV": -0.07, "lower_mark_eV": -0.1, "upper_mark_eV": 0.0}, "S 3p": {"electrons_per_atom": 4.6, "centre_eV": -3.93, "lower_mark_eV": -5.3, "upper_mark_eV": -2.7}}, "shares_within_0.3_eV_of_the_valence_band_top_percent": {"Yb 4f": 98, "La 5d": 1}, "shares_within_0.3_eV_of_the_conduction_band_bottom_percent": {"La 5d": 55, "La 4f": 18, "Yb 5d": 11, "S 3p": 5, "Yb 4f": 5, "the rest": 6}, "shares_of_the_highest_filled_state_percent": {"Yb 4f": 97, "S 3p": 2}, "shares_of_the_lowest_empty_state_percent": {"La 5d": 59, "Yb 4f": 16, "Yb 5d": 8, "La 4f": 7, "S 3p": 4, "the rest": 5}}, "ground_state": {"method": "r²SCAN", "program": "our DFT code", "energy_above_hull_meV_per_atom": 15, "magnetic_order": "none"}, "notes_on_the_results": {"notes": ["Part of La 5d lies far down, among the s bands, which pull its lower mark down to −12.7 eV, and can pull its centre too, which comes out at −5.01 eV, so neither is given as a value.", "Part of Yb 5d lies far down, among the s bands, which pull its lower mark down to −13.5 eV, and can pull its centre too, which comes out at −6.25 eV, so neither is given as a value.", "Energies are from the valence-band top, and states are counted down to −12 eV, or −17 for La 5d, Yb 5d and S 3p. A shell may have gaps between its marks, so its centre is a mean and needn't be a level. Weight in a distant band can pull a mark far out, and the centre too."]}, "run_times": {"this_property": ["Our DFT code, r²SCAN single point with density of states (14 atoms, 5×5×5 k-mesh, 9×9×9 k-mesh for the density of states): 49 s on 16 vCPUs (Intel Xeon)."]}}